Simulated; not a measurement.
{"formula": "Ta2Fe3Rh", "space_group": "P6_3/mmc", "property": "plasma frequency and Fermi velocity", "method": {"name": "r²SCAN", "program": "The DFT code and BoltzTraP2 26.3.1", "known_error": "In our tests on 28 metals, its plasma frequencies missed the measured ones by 13% in the median and were mostly too high, most of all in the magnets Fe and FeSn, at 1.7 and 2.6 times the measured."}, "notes": ["BoltzTraP2 interpolated the bands from 280 irreducible k-points. The sums over the Fermi surface are at 300 K, without spin–orbit coupling. The plasma frequency is Drude's, unscreened. All electrons are taken to have one mean free path λ, which isn't calculated. Correlations that make electrons heavier are left out.", "These are the figures of the magnetic order that is given, and can change much with that order.", "The remaining notes are on the crystal's structure and ground state.", "r²SCAN puts the magnetic metals Cr, Fe and Co too low in energy beside many of their compounds, so one that has been made can seem unstable, most of all where that element is among its competing phases.", "r²SCAN can give a metal moments that are too large, or that the real one lacks, and can choose the wrong order."], "structure": {"cell": {"a": 4.894, "c": 8.098}, "sites": [["Ta", "4f", "1/3", "2/3", 0.0589], ["Fe", "6h", 0.8265, 0.653, 0.25], ["Rh", "2a", 0, 0, 0]], "relaxed_in": "r²SCAN", "starting_structure": "a guess, made by putting other elements into a structure that a learned potential had relaxed, and scaling its cell"}, "values": {"plasma_frequency_eV": 2.39, "rms_fermi_velocity_1e5_m_per_s": 1.87, "resistivity_times_mean_free_path_1e-16_ohm_m2": 18.0, "lowest_plasma_frequency_eV": 1.83, "highest_plasma_frequency_eV": 2.62, "resistivity_times_mean_free_path_along_best_axis_1e-16_ohm_m2": 15.8, "resistivity_times_mean_free_path_along_worst_axis_1e-16_ohm_m2": 25.1}, "ground_state": {"method": "r²SCAN", "program": "dft", "energy_above_hull_meV_per_atom": 63, "magnetic_order": "antiferromagnetic"}, "notes_on_the_results": {"notes": ["The plasma frequency is 2.62 eV in the ab plane and 1.83 along c, with a root mean square of 2.39. On their own k-mesh, these sums have 0.87 states per eV and atom at the Fermi level.", "The resistivity times λ is 15.8 × 10⁻¹⁶ Ω m² in the ab plane and 25.1 along c, with a harmonic mean of 18.0."]}, "run_times": {"this_property": ["r²SCAN single point with band energies, 5 runs (12 atoms, 600 k-points, spin-polarised): from 36 s (bands at 56 k-points) to 2.3 min (bands at 280 k-points) on 16 vCPUs (Intel Xeon), summing to 7.3 min.", "BoltzTraP2, band interpolation and Boltzmann transport, 3 runs (12 atoms, 22 bands): from 6 s (56 irreducible k-points) to 8 s (120 irreducible k-points) on 4 vCPUs (AMD EPYC), summing to 21 s.", "Together these used 2.0 vCPU-hours."]}}